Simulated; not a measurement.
{"formula": "Sr2Mn(CO3)F5", "space_group": "P2_1/c", "property": "relaxed structure and formation energy", "method": {"name": "r²SCAN+U (U = 1.7 eV on Mn)", "program": "dft", "known_error": "On oxides and halides with a U in our tests, it missed measured formation enthalpies by 0.03 eV per atom and volumes by 1% on average. Its competing phases and elements may have used any of our builds. Put on one zero, their energies agreed within 0.13 meV per atom in nine of ten, but about one magnetic run in fifty ended in another state."}, "notes": ["The hull is built from a list of measured and predicted phases of these elements, in the same method. Most of those were relaxed by a learned potential and then loosely by DFT, which in a few left the potential's cell as it was.", "The energies of the metals with a U, and of O₂, F₂ and Cl₂, each have a shift that is fitted to measured formation enthalpies.", "In our tests on fluorides of Cr and Co, the method favoured the metal's higher valence by about 0.2 eV per metal atom, which bears on the energy above the hull.", "A label such as Sr1 counts that element's sites, in the structure's order.", "Our list of phases has no other structure of this formula, so none was compared.", "The relaxed crystal is itself among the listed phases, one from the Materials Project.", "In our tests on five chlorides and bromides, the gap in r²SCAN with a U was up to 1.5 eV too narrow. We have tested no fluoride, whose gap may be several eV too narrow.", "r²SCAN+U can choose the wrong magnetic order, or give one to a crystal that really has none."], "caution": "Some of these results are doubtful; see the notes after them.", "structure": {"cell": {"a": 5.539, "b": 8.881, "c": 13.715, "beta": 106.89}, "sites": [["Sr", "4e", 0.1965, 0.1441, 0.4118], ["Sr", "4e", 0.1929, 0.6097, 0.4031], ["Mn", "4e", 0.3094, 0.1249, 0.6705], ["C", "4e", 0.3184, 0.621, 0.64], ["O", "4e", 0.0862, 0.62, 0.5864], ["O", "4e", 0.3631, 0.6233, 0.7387], ["O", "4e", 0.495, 0.6197, 0.598], ["F", "4e", 0.0156, 0.6276, 0.9296], ["F", "4e", 0.1653, 0.5537, 0.2281], ["F", "4e", 0.1902, 0.2171, 0.2348], ["F", "4e", 0.3921, 0.2136, 0.0732], ["F", "4e", 0.4128, 0.5133, 0.084]], "relaxed_in": "r²SCAN+U (U = 1.7 eV on Mn)", "before_relaxation": {"source": "a calculated one from the Materials Project", "space_group": "P2_1/c", "cell": {"a": 5.586, "b": 9.064, "c": 13.964, "beta": 106.94}, "sites": [["Sr", "4e", 0.1916, 0.1451, 0.4141], ["Sr", "4e", 0.1938, 0.6084, 0.402], ["Mn", "4e", 0.3089, 0.1265, 0.6721], ["C", "4e", 0.319, 0.6231, 0.6364], ["O", "4e", 0.0862, 0.6194, 0.5837], ["O", "4e", 0.3636, 0.6276, 0.7337], ["O", "4e", 0.4949, 0.6225, 0.594], ["F", "4e", 0.0183, 0.6279, 0.9319], ["F", "4e", 0.1554, 0.5485, 0.2281], ["F", "4e", 0.1788, 0.2225, 0.2368], ["F", "4e", 0.3897, 0.2111, 0.0763], ["F", "4e", 0.4263, 0.5101, 0.0893]]}}, "values": {"formation_energy_eV_per_atom": -3.083, "energy_above_hull_meV_per_atom": 10, "band_gap_eV": 1.61, "gap_is_direct": false, "least_direct_gap_eV": 1.68, "density_g_per_cm3": 3.96, "volume_Å3_per_atom": 13.45, "magnetic_order": "ferromagnetic", "kind_of_order_is_decided_in_this_method": false, "net_moment_μB_per_formula_unit": 4.0, "dimensions_of_bonding": 3, "is_polar": false, "nearest_neighbours_Å": {"C–O": 1.27, "Mn–F": 1.88, "Sr–F": 2.41}, "neighbours": {"Sr1": "7 F at 2.44 to 2.76 Å and 2 O at 2.62 and 2.73 Å", "Sr2": "4 F (2 at 2.41, 1 at 2.58 and 1 at 2.60 Å) and 4 O at 2.59 to 2.75 Å", "Mn": "5 F at 1.88 to 2.10 Å and 1 O at 1.88 Å [MnF₅O octahedron, uneven bonds, angles 82 to 100°]", "C": "3 O (1 at 1.27, 1 at 1.28 and 1 at 1.30 Å)", "O1 and O3": "1 C at 1.27 to 1.28 Å and 3 Sr at 2.59 to 2.75 Å", "O2": "1 C at 1.30 Å and 1 Mn at 1.88 Å (C–O–Mn 123°)", "F1": "1 Mn at 1.92 Å and 3 Sr (1 at 2.60, 1 at 2.65 and 1 at 2.76 Å)", "F2, F3, F4 and F5": "1 Mn at 1.88 to 2.10 Å and 2 Sr at 2.41 to 2.71 Å"}, "shortest_distances_of_other_pairs_Å": {"Sr–Mn": 3.42}, "lowest_mixture_of_other_formulas": [{"formula": "SrF2", "space_group": "Fm-3m", "share_of_atoms": 0.417, "formation_energy_eV_per_atom": -4.254, "structure_is_from": "the Materials Project"}, {"formula": "SrMnF5", "space_group": "C2/c", "share_of_atoms": 0.194, "formation_energy_eV_per_atom": -3.422, "structure_is_by_analogy": true}, {"formula": "CO2", "space_group": "Pa-3", "share_of_atoms": 0.167, "formation_energy_eV_per_atom": -1.463, "structure_is_from": "the Materials Project"}, {"formula": "MnCO3", "space_group": "R-3c", "share_of_atoms": 0.139, "formation_energy_eV_per_atom": -1.855, "structure_is_from": "the Materials Project"}, {"formula": "MnO2", "space_group": "P4_2/mnm", "share_of_atoms": 0.083, "formation_energy_eV_per_atom": -1.836, "structure_is_from": "the Materials Project"}], "energy_above_that_mixture_meV_per_atom": 10}, "notes_on_the_results": {"notes": ["DFT reaches this structure both by itself and after a learned potential has taken the relaxation's first steps. No distortion of lower symmetry was looked for, except any that an order of spins or orbitals brings, so the crystal may be unstable against one.", "The lowest orders that were compared lie within 1 meV per magnetic atom of each other, so in this method the crystal would order only below about 10 K, if at all, unless other pairs of spins couple more strongly.", "Through its 2 O and 7 F, Sr1 shares a face with 1 Mn, edges with 6 Sr and 1 Mn, and corners with 1 Sr, 2 Mn and 2 C. Through its 4 O and 4 F, Sr2 shares edges with 6 Sr, 1 Mn and 1 C, and corners with 1 Sr, 2 Mn and 2 C. Through its 1 O and 5 F, Mn shares a face with 1 Sr, edges with 2 Sr, and corners with 4 Sr and 1 C. Through its 3 O, C shares an edge with 1 Sr, and corners with 4 Sr and 1 Mn.", "The formation energy is relative to fcc Sr (ferromagnetic in r²SCAN, unlike the real metal; the moments lower that metal by about 8 meV per Sr atom), Mn's fitted energy, graphite, O₂'s fitted energy and F₂'s fitted energy.", "The magnetic order is undecided, since the lowest states are too close to rank with confidence.", "The gap depends on the order: in r²SCAN+U and on the same k-points, another state, with opposed spins and no net moment, has a gap that is 0.11 eV wider.", "Occupations of the d shells' natural orbitals, out of 1 for each spin, with U = 1.7 eV on Mn: Mn, majority 1.00, 0.99 × 3, 0.39 and minority 0.22, 0.14, 0.07, 0.06 × 2.", "The electrons with a U may settle in several states, and this is the lowest that a search found in this cell.", "The band gap is indirect, from Γ to the zone-boundary point k = (0.5, 0, 0). Both edges of the gap belong to the majority spin. The least direct gap within one spin lies at a point near k = (0.28, 0, 0.12). Here k is in the reciprocal axes of the conventional cell."]}, "run_times": {"relaxation_and_ground_state": ["The learned potential PET-OMat, first guess at the structure, which DFT may not use (48 atoms): 19 s on 4 vCPUs (AMD EPYC).", "r²SCAN+U single point, 24 runs (spin-polarised): from 14 s (48 atoms, 12 k-points, light settings) to 2.5 min (48 atoms, 72 k-points) on 16 vCPUs (AMD EPYC), summing to 13 min.", "r²SCAN+U search for the lowest filling of the orbitals, 3 runs (48 atoms, 4 k-points, spin-polarised, light settings): 41 to 49 s each on 4 vCPUs (AMD EPYC), summing to 2.3 min.", "r²SCAN+U relaxation, 2 runs (48 atoms, spin-polarised): 35 s (12 k-points, 7 steps) and 65 s (16 k-points, 10 steps) on 16 vCPUs (AMD EPYC).", "r²SCAN+U single point with band energies, 2 runs (48 atoms, 72 k-points, spin-polarised): 88 s (bands at 67 k-points) and 93 s (bands at 32 k-points) on 16 vCPUs (AMD EPYC).", "Together these used 4.9 vCPU-hours."]}}